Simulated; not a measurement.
{"formula": "BaBiO2I", "space_group": "Cmcm", "property": "band gap", "method": {"name": "HSE06, without phonons or spin–orbit coupling, but for the values that name the coupling", "program": "dft", "known_error": "In our tests on 56 compounds of Tl, Pb or Bi, HSE06 without spin–orbit coupling missed the measured gap by 0.5 eV on average, and was usually too wide."}, "notes": ["HSE06's band edges were sought on its k-mesh, at points where the ground state's bands lie at or near their edges, and where its own levels pointed to a narrower gap. So a place that symmetry doesn't fix is usually taken from those bands, and is only rough.", "The change that spin–orbit coupling makes to the gap is from HSE06 made self-consistent with it.", "In our tests on 16 gaps under 4 eV, HSE06 with the coupling was 0.2 eV narrower than measured on average, and it can be 1 eV narrower in an ionic crystal.", "Coordinates of k are in the reciprocal axes of the conventional cell."], "values": {"band_gap_eV": 4.0, "gap_type": "indirect", "valence_top_at": "near k = (0.53, 0, 0)", "conduction_bottom_at": "zone-boundary point k = (0, 1, 0)", "least_direct_gap_eV": 4.22, "least_direct_gap_at": "near k = (0.4, 0, 0)", "band_gap_with_spin_orbit_eV": 3.72, "least_direct_gap_with_spin_orbit_eV": 3.83}, "structure": {"cell": {"a": 6.11, "b": 14.274, "c": 5.864}, "sites": [["Ba", "4c", 0, 0.1009, 0.25], ["Bi", "4c", 0, 0.432, 0.25], ["O", "8e", 0.2785, 0, 0], ["I", "4c", 0, 0.7527, 0.25]], "relaxed_in": "r²SCAN", "starting_structure": "a measured one from the Crystallography Open Database"}, "ground_state": {"method": "r²SCAN", "program": "dft", "energy_above_hull_meV_per_atom": 0, "band_gap_eV": 3.43, "band_gap_with_spin_orbit_eV": 3.13, "magnetic_order": "none"}, "run_times": {"this_property": ["HSE06 single point with band energies, 2 runs (10 atoms, bands at 5 k-points): 15 s (24 k-points) and 20 s (3×3×3 k-mesh) on 16 vCPUs (AMD EPYC).", "HSE06+SOC single point with band energies (10 atoms, 3×3×3 k-mesh, bands at 5 k-points): 2.2 min on 16 vCPUs (AMD EPYC).", "Together these used 45 vCPU-minutes."]}}